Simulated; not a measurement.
{"material": "amorphous Si₉₀La₁₀ oxide", "family": "silicate, aluminate and oxynitride glasses", "design": {"Al": 0, "Mg": 0, "Sr": 0, "La": 10, "Y": 0, "Sc": 0, "Ta": 0, "Ti": 0, "nitrogen": 0}, "nominal_atomic_percent": {"Si": 30.51, "La": 3.39, "O": 66.1}, "method": "A learned potential (a NEP fitted to r²SCAN) cooled 16 melts of about 401 atoms from 4100 K at 7 K/ps in LAMMPS. Anions were kept from pairing in the melts, and any percentage of N in the name is of the anions. The densities and neighbours are the potential's, at 300 K, over the 16 that stayed amorphous. The mean coordination counts the anions around a cation, which lie within 3.2 Å of La and 2.1 Å of Si. The neighbours are counted in the same way. The rest are means over small cells, which the potential quenched faster. r²SCAN in the DFT code relaxed the atoms without spin, in a cell whose volume the potential had set, and HSE06 was run on the result. A gap lies between a cell's highest filled and lowest empty levels at Γ, so tail and defect states count. The formation energy is from the elements' crystals and O₂ and N₂ molecules, with no correction. The quench is many orders of magnitude faster than any real melt's, and the glass has no hydrogen or pores, so a deposited film may be denser or lighter. This composition may crystallise or unmix when it is really melted.", "check_against_measurements": {"summary": "This method's density was compared with 56 measurements on bulk silicate, aluminate and oxynitride glasses, of which 23 were new after the potential's last refit. It was 4% low on average and 11% low at worst, in the only glass with Ta, and a change between two glasses was off by 3.7% (root mean square). Only one glass had Ti, and every one with nitrogen also had Mg, Sr, Sc, Y or La. The number density is the same quantity over the known mean mass, so it has the same errors. No deposited film was compared, and nor was any gap, formation energy or coordination number.", "properties": {"density": {"bar": "met", "least_change_taken_as_resolved": "8%"}, "number density": {"bar": "met", "least_change_taken_as_resolved": "8%"}}}, "density_g_per_cm3": {"mean": 2.578, "standard_error": 0.011}, "atoms_per_nm3": {"mean": 65.068, "standard_error": 0.307}, "mean_coordination": {"mean": 4.227, "standard_error": 0.008}, "formation_energy_ev_per_atom": {"mean": -2.982, "standard_error": 0.013}, "r2scan_gap_ev": {"mean": 4.692, "standard_error": 0.113}, "hse06_gap_ev": {"mean": 5.941, "standard_error": 0.141}, "each_glass_density_g_per_cm3": [2.601, 2.629, 2.593, 2.561, 2.515, 2.516, 2.612, 2.527, 2.505, 2.608, 2.56, 2.568, 2.609, 2.609, 2.607, 2.632], "neighbours": {"La": {"O": {"number": 6.248, "distance_angstrom": 2.561}}, "Si": {"O": {"number": 4.002, "distance_angstrom": 1.626}}}, "small_cells": {"asked": 6, "relaxed": 6, "with_hse06": 6, "whose_relaxation_ended_early": 0, "with_crystalline_order": 0}, "run_times": ["a learned potential's quench at 7 K/ps in LAMMPS, 4 melts to a run, 4 runs (399 to 401 atoms): 4,296 to 4,379 s each on 4 vCPUs (AMD EPYC).", "a learned potential's quench of 6 small cells in LAMMPS (80 atoms): 176 s on 4 vCPUs (AMD EPYC).", "r²SCAN relaxation, 6 runs (80 to 82 atoms): 25 to 199 s each on 16 vCPUs (AMD EPYC, Intel Xeon).", "r²SCAN single point, 6 runs (80 to 82 atoms): 5 to 6 s each on 16 vCPUs (AMD EPYC).", "HSE06 single point, 6 runs (80 to 82 atoms): 11 to 27 s each on 16 vCPUs (AMD EPYC, Intel Xeon)."]}